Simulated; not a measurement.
{"formula": "CsNaTcO4", "space_group": "I-4", "property": "effective masses", "method": {"name": "r²SCAN+rVV10 without spin–orbit coupling or phonons, as the bare bands' conductivity masses, averaged over each edge's carriers at 300 K", "program": "The DFT code and BoltzTraP2 26.3.1"}, "notes": ["A carrier's mass is the harmonic mean over directions.", "The distance to the next band is the least at one k-point, among the states within 0.1 eV of the edge.", "The masses are averaged over magnetic domains.", "The moments are held in their order, which a real crystal may have lost at 300 K. Another order, even of nearly the same energy, can halve or double a heavy mass.", "Values are capped at 50 mₑ. A heavier mass is only rough, and the interpolation's noise can make it far too light.", "The remaining notes are on the crystal's structure and ground state.", "Without a U, the gap in r²SCAN+rVV10 of a compound with moments on an open d shell can be several times too narrow.", "r²SCAN+rVV10 can choose the wrong magnetic order, or give one to a crystal that really has none."], "caution": "Some of these results are doubtful; see the notes after them.", "values": {"electron_mass_mₑ": "over 50", "electron_masses_by_direction_mₑ": {"in the ab plane": "over 50", "along c": "over 50"}, "electron_density_of_states_mass_mₑ": 27, "effective_density_of_conduction_states_at_300_K_per_cm3": 3.5e+21, "distance_to_the_next_conduction_band_of_its_spin_eV": 0.36, "hole_mass_mₑ": "over 50", "hole_masses_by_direction_mₑ": {"in the ab plane": "over 50", "along c": "over 50"}, "hole_density_of_states_mass_mₑ": 22, "effective_density_of_valence_states_at_300_K_per_cm3": 2.6e+21, "distance_to_the_next_valence_band_of_its_spin_eV": "over 3"}, "structure": {"cell": {"a": 6.324, "c": 8.264}, "sites": [["Cs", "2a", 0, 0, 0], ["Na", "2b", 0, 0, 0.5], ["Tc", "2c", 0, 0.5, 0.25], ["O", "8g", 0.1075, 0.2841, 0.3573]], "relaxed_in": "r²SCAN+rVV10", "starting_structure": "a calculated one from the Alexandria database"}, "ground_state": {"method": "r²SCAN+rVV10", "program": "dft", "energy_above_hull_meV_per_atom": 109, "magnetic_order": "antiferromagnetic", "kind_of_order_is_decided_in_this_method": false}, "notes_on_the_results": {"notes": ["Electrons: 220 mₑ in the ab plane and 1900 along c, with a harmonic mean of 310. Their density-of-states mass, with all bands and valleys, is 26.7 mₑ. At the edge's own wavevector, the next band of its spin lies 0.40 eV higher. Among the states within 0.1 eV of the edge, that vertical distance falls to about 0.36 eV.", "Holes: 150 mₑ in the ab plane and 100 along c, with a harmonic mean of 130. Their density-of-states mass, with all bands and valleys, is 22.1 mₑ. At the edge's own wavevector, the next band of its spin lies 3.22 eV lower. Among the states within 0.1 eV of the edge, that vertical distance falls to about 3.17 eV.", "The gap of these bands, 0.70 eV, is well under HSE06's, 2.10, so their edges may be other states than the real ones, or have other shapes.", "The magnetic cell is twice as large as the crystal's primitive cell. That folds the bands, so the next band can be the same one, brought from another wavevector.", "The remaining notes are on the crystal's structure and ground state.", "The magnetic order is undecided, since the lowest states are too close to rank with confidence.", "The gap depends on the order: in r²SCAN+rVV10 and on the same k-points, another state, with a net moment of 1.0 μB per formula unit, has a gap that is 0.11 eV narrower."], "on_the_method": {"known_error": "We have no test on magnets or on bands as narrow as its electrons' and holes', whose masses depend strongly on the functional, and whose real carriers often hop as small polarons."}}, "run_times": {"this_property": ["r²SCAN+rVV10 single point with band energies, 4 runs (14 atoms, 108 k-points, spin-polarised): from 22 s (bands at 48 k-points) to 85 s (bands at 320 k-points) on 16 vCPUs (Intel Xeon), summing to 3.5 min.", "BoltzTraP2, band interpolation and Boltzmann transport (14 atoms, 6 bands, 48 irreducible k-points): 4 s on 4 vCPUs (AMD EPYC).", "Together these used 56 vCPU-minutes."]}}